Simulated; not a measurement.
{"formula": "CsH2PO4", "space_group": "P2_1/m", "property": "sound speeds, the Debye temperature, and rough estimates of the thermal conductivity", "method": {"name": "Christoffel's equation for sound, starting from the crystal as relaxed in r²SCAN+D4", "program": "dft", "run_in": "r²SCAN+D4", "by_quantity": ["Debye temperature, longitudinal speed of sound, transverse speed of sound: r²SCAN+D4, from the elastic constants"], "in_general": "The elastic constants, from strained cells in the ground state's own method, give the speeds and the Debye temperature. Cahill's model gives the conductivity of a glass, and Slack's formula a rough one for the crystal, with no scattering calculated and the anharmonicity guessed from Poisson's ratio. In our test on 51 measured crystals, with r²SCAN's elastic constants, Slack's was typically off by a factor of 2.6, either way. The ground state's own program gives the stresses. Our own scripts fit the elastic constants to them, and apply the published formulas.", "caveats": ["In the real crystal, the H of each of the shortest hydrogen bonds lies in one of two places at random. Here it lies midway between them."]}, "caution": "Some of these results are doubtful; see the notes after them.", "structure": {"cell": {"a": 4.899, "b": 6.251, "c": 7.815, "beta": 107.99}, "sites": [["Cs", "2e", 0.4771, 0.25, 0.7355], ["H", "2a", 0, 0, 0], ["H", "2e", 0.674, 0.25, 0.3545], ["P", "2e", 0.0261, 0.25, 0.2348], ["O", "2e", 0.3462, 0.25, 0.3201], ["O", "2e", 0.8892, 0.25, 0.3932], ["O", "4f", 0.087, 0.5473, 0.8779]], "relaxed_in": "r²SCAN+D4", "starting_structure": "a calculated one from the Materials Project"}, "values": {"longitudinal_sound_speed_of_a_polycrystal_in_km/s": 3.46, "shear_sound_speed_of_a_polycrystal_in_km/s": 1.83, "Debye_mean_of_the_sound_speeds_in_km/s": 1.95, "highest_sound_speed_in_any_direction_in_km/s": 5.08, "lowest_sound_speed_in_any_direction_in_km/s": 1.19, "acoustic_impedance_of_a_polycrystal_in_MRayl": 11.6, "Debye_temperature_from_the_elastic_constants_in_K": 240, "least_lattice_thermal_conductivity_at_300_K_by_Cahill's_model_in_W/(m_K)": 0.64, "lattice_thermal_conductivity_at_300_K_by_Slack's_formula_in_W/(m_K)": 0.5}, "notes_on_the_results": {"notes": ["Sound, from the elastic constants by the DFT code's r²SCAN+D4: in a polycrystal 3.46 km/s lengthwise and 1.83 in shear, from a bulk modulus of 25.4 GPa, a shear modulus of 11.2 GPa and a density of 3.35 g/cm³. Its acoustic impedance is 11.6 MRayl.", "The three waves' speeds in km/s are 5.07, 1.73 and 1.25 along a; 3.36, 1.93 and 1.53 along b; 3.20, 1.86 and 1.77 along c. Over all directions they range from 1.19 to 5.08.", "Debye temperature: 240 K, from a mean speed of 1.95 km/s, which is over the single crystal's directions and weights the slowest waves most.", "Cahill's model gives 0.64 W/(m K) at 300 K for the conductivity that its lattice would have as a glass, which is roughly the least that it could have.", "Slack's formula gives 0.47 W/(m K) at 300 K, for 16 atoms in the primitive cell and a Grüneisen parameter of 1.82, which is only guessed from Poisson's ratio, 0.31. No scattering of phonons was calculated. That is under the value for a glass, so one of the two estimates has failed here.", "A scan of these strained cells with the program dftd4 found no sharp step in D4."]}, "run_times": {"this_calculation": ["r²SCAN+D4 relaxation in a fixed cell for the elastic constants, 9 runs (16 atoms, 72 k-points): from 4 s (1 step) to 25 s (6 steps) on 16 vCPUs, summing to 2.0 min.", "dftd4, D4 dispersion coefficients under strain (16 atoms): 1 s on 4 vCPUs (Intel Xeon).", "Together these used 33 vCPU-minutes."]}}